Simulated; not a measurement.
{"formula": "LaMg2AuIn", "space_group": "I4mm", "property": "plasma frequency and Fermi velocity", "method": {"name": "r²SCAN", "program": "The DFT code and BoltzTraP2 26.3.1", "known_error": "In our tests on 28 metals, its plasma frequencies missed the measured ones by 13% in the median and were mostly too high, most of all in the magnets Fe and FeSn, at 1.7 and 2.6 times the measured."}, "notes": ["BoltzTraP2 interpolated the bands from 387 irreducible k-points. The sums over the Fermi surface are at 300 K, without spin–orbit coupling. The plasma frequency is Drude's, unscreened. All electrons are taken to have one mean free path λ, which isn't calculated. Correlations that make electrons heavier are left out."], "values": {"plasma_frequency_eV": 4.6, "rms_fermi_velocity_1e5_m_per_s": 5.0, "resistivity_times_mean_free_path_1e-16_ohm_m2": 12.8, "lowest_plasma_frequency_eV": 3.99, "highest_plasma_frequency_eV": 4.87, "resistivity_times_mean_free_path_along_best_axis_1e-16_ohm_m2": 11.3, "resistivity_times_mean_free_path_along_worst_axis_1e-16_ohm_m2": 17.7}, "structure": {"cell": {"a": 4.47, "c": 12.472}, "sites": [["La", "2a", 0, 0, 0], ["Mg", "4b", 0, 0.5, 0.2393], ["Au", "2a", 0, 0, 0.612], ["In", "2a", 0, 0, 0.3919]], "relaxed_in": "r²SCAN", "starting_structure": "a calculated one from the Open Quantum Materials Database"}, "ground_state": {"method": "r²SCAN", "program": "dft", "energy_above_hull_meV_per_atom": 49, "magnetic_order": "none"}, "notes_on_the_results": {"notes": ["The plasma frequency is 4.87 eV in the ab plane and 3.99 along c, with a root mean square of 4.60. On their own k-mesh, these sums have 0.80 states per eV and atom at the Fermi level.", "The resistivity times λ is 11.3 × 10⁻¹⁶ Ω m² in the ab plane and 17.7 along c, with a harmonic mean of 12.8."]}, "run_times": {"this_property": ["r²SCAN single point with band energies, 4 runs (5 atoms, 400 k-points): from 17 s (bands at 65 k-points) to 30 s (bands at 320 k-points) on 4 vCPUs (AMD EPYC), summing to 94 s.", "r²SCAN single point with band energies (5 atoms, 400 k-points, bands at 387 k-points): 11 s on 16 vCPUs (AMD EPYC).", "BoltzTraP2, band interpolation and Boltzmann transport, 3 runs (5 atoms, 5 bands): from 7 s (65 irreducible k-points) to 8 s (387 irreducible k-points) on 4 vCPUs (Intel Xeon), summing to 22 s.", "Together these used 11 vCPU-minutes."]}}